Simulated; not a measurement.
{"formula": "Na3Ag3NiF8", "space_group": "R-3m", "property": "refractive index and optical absorption", "method": {"name": "r²SCAN+U by independent particles, moved to HSE06's gap, without excitons, local fields, phonons or spin–orbit coupling", "program": "dft", "known_error": "We have no test on magnets, and in our tests on 54 other crystals with direct gaps over 1.2 eV, it missed the refractive index measured below the gap by 3% on average."}, "notes": ["In a magnet one shift for all transitions is crude, and those within an ion's own shell, which colour many such crystals, are missing.", "The onsets share the error of HSE06's gap. In our tests on 44 magnetic insulators of 3d metals, HSE06 missed the measured gap, mostly an edge of absorption, by 0.7 eV on average, and was usually too wide.", "The remaining notes are on the crystal's structure and ground state.", "In our tests on five chlorides and bromides, the gap in r²SCAN with a U was up to 1.5 eV too narrow. We have tested no fluoride, whose gap may be several eV too narrow.", "r²SCAN+U can choose the wrong magnetic order, or give one to a crystal that really has none."], "caution": "The crystal's structure or ground state is in some doubt; see the notes after the results.", "structure": {"cell": {"a": 6.471, "c": 17.301}, "sites": [["Na", "9d", 0.5, 0, 0.5], ["Ag", "9e", 0.5, 0, 0], ["Ni", "3b", 0, 0, 0.5], ["F", "6c", 0, 0, 0.2387], ["F", "18h", 0.1476, 0.8524, 0.5665]], "relaxed_in": "r²SCAN+U (U = 2.4 eV on Ni)", "starting_structure": "a calculated one from the Alexandria database"}, "values": {"refractive_index_at_long_wavelengths": 1.55, "electronic_permittivity": 2.4, "refractive_index_at_589_nm": 1.57, "birefringence_at_long_wavelengths": 0.0, "birefringence_at_589_nm": 0.001, "abbe_number": 47, "onset_of_direct_absorption_at_1_per_μm_eV": 4.46, "onset_above_band_gap_eV": 0.76, "onset_of_direct_absorption_at_10_per_μm_eV": 6.32, "direct_absorption_at_589_nm_per_μm": 0, "efficiency_of_an_ideal_solar_cell_0.5_μm_thick_by_direct_absorption_percent": 0.0}, "ground_state": {"method": "r²SCAN+U", "program": "dft", "energy_above_hull_meV_per_atom": 19, "magnetic_order": "ferromagnetic", "kind_of_order_is_decided_in_this_method": false}, "notes_on_the_results": {"notes": ["Every transition is moved up by 1.40 eV, which makes the least direct gap 3.72 eV, as in HSE06. That is also its band gap, to within 0.02 eV.", "The transition across r²SCAN+U's least direct gap, at Γ, is forbidden or nearly so: its Kane energy 2|p|²/m is under 0.01 eV. The first transition at that point whose mean Kane energy is 1 eV or more lies 2.55 eV higher.", "Direct absorption that is under 1 per μm, but can still matter in a thick piece, begins at the least direct gap of 3.72 eV.", "Some polarisation reaches 1 per μm at 4.32 eV, and at 4.62 eV all of them do, a spread of 0.30 eV. By axis, it is first reached at 4.62 eV across c and 4.32 eV along c.", "Up to 11 eV, the mean ε₂, smoothed by 0.1 eV, has peaks of 1.5 at 7.9 eV, 1.9 at 9.1 eV and 1.4 at 10.3 eV.", "The remaining notes are on the crystal's structure and ground state.", "The crystal's relaxation began in space group C2/m with 15 atoms in the primitive cell, and ended within 0.03 Å of the higher symmetry of space group R-3m.", "The magnetic order is undecided, since the lowest states are too close to rank with confidence."]}, "run_times": {"this_property": ["HSE06 single point with band energies (15 atoms, 36 k-points, bands at 3 k-points, spin-polarised): 51 s on 16 vCPUs (Intel Xeon).", "r²SCAN+U single point with independent-particle optics, 2 runs (15 atoms, 180 k-points, spin-polarised): 41 s (1 k-point for the optics, 27 empty bands) and 16 min (51 empty bands, k·p interpolation between the k-points) on 16 vCPUs (Intel Xeon).", "Together these used 4.7 vCPU-hours."]}}